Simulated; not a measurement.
{"formula": "As2S3", "space_group": "R-3m", "property": "orbital make-up of the electronic states", "method": {"name": "r²SCAN+rVV10, with Löwdin's projections of the states", "program": "our DFT code", "known_error": "In our tests on 61 crystals, our DFT code and VASP agreed within 0.05 eV on a centre and 1 point on a share nine times in ten, but another choice of orbitals often changes a share by 10 to 60% of itself, and typically moves a centre by 0.1 eV, or by 0.3 for an early metal's d and 0.7 for a metal's p."}, "notes": ["Our DFT code projects the states on free atoms' orbitals, made orthogonal by Löwdin's method, and our own script averages over energy, so counts and shares are approximate.", "A shell's centre is the mean energy of the middle 80% of its filled states, over all its element's atoms, and its marks are the means around their 10% and 90% points. Its count includes its share of the bonds, so a formally empty shell has one too.", "Energies are from the valence-band top, and states are counted down to −17 eV. A shell may have gaps between its marks, so its centre is a mean and needn't be a level. Weight in a distant band can pull a mark far out, and the centre too.", "The shares of the highest filled and the lowest empty state are means over any states that are degenerate with them. Those within 0.3 eV can differ, since a flatter band nearby can outweigh that state.", "The rest of the states lies in shells that aren't named, such as most elements' outer s, or in no orbital, as between the atoms."], "caution": "The crystal's structure or ground state is in some doubt; see the notes after the results.", "structure": {"cell": {"a": 3.609, "c": 27.071}, "sites": [["As", "6c", 0, 0, 0.3955], ["S", "3a", 0, 0, 0], ["S", "6c", 0, 0, 0.2211]], "relaxed_in": "r²SCAN+rVV10", "starting_structure": "a calculated one from the Open Quantum Materials Database"}, "values": {"filled_shells": {"As 4s": {"electrons_per_atom": 1.9, "centre_eV": -10.26, "lower_mark_eV": -15.1, "upper_mark_eV": -1.3}, "As 4p": {"electrons_per_atom": 2.6, "centre_eV": null, "lower_mark_eV": null, "upper_mark_eV": -2.6}, "S 3p": {"electrons_per_atom": 4.4, "centre_eV": -3.3, "lower_mark_eV": -7.3, "upper_mark_eV": -0.8}}, "shares_within_0.3_eV_of_the_valence_band_top_percent": {"S 3p": 75, "As 4s": 18, "As 4p": 4, "the rest": 3}, "shares_within_0.3_eV_of_the_conduction_band_bottom_percent": {"As 4p": 67, "S 3p": 16, "As 4s": 1, "the rest": 16}, "shares_of_the_highest_filled_state_percent": {"S 3p": 77, "As 4s": 19, "As 4p": 1, "the rest": 3}, "shares_of_the_lowest_empty_state_percent": {"As 4p": 66, "S 3p": 2, "As 4s": 1, "the rest": 30}}, "ground_state": {"method": "r²SCAN+rVV10", "program": "our DFT code", "energy_above_hull_meV_per_atom": 100, "magnetic_order": "none"}, "notes_on_the_results": {"notes": ["Part of As 4p lies far down, among the s bands, which pull its lower mark down to −13.2 eV, and can pull its centre too, which comes out at −5.41 eV, so neither is given as a value.", "The remaining notes are on the crystal's structure and ground state.", "The crystal lies 100 meV per atom above another structure of this formula, a measured one (COD 9008211) in space group P2_1/c.", "At its size, the gap in r²SCAN+rVV10 is typically 20 to 40% too narrow, by our tests, and can be under half the real one."]}, "run_times": {"this_property": ["Our DFT code, r²SCAN+rVV10 single point with density of states (5 atoms, 10×10×10 k-mesh, 18×18×18 k-mesh for the density of states): 10 s on 16 vCPUs (AMD EPYC)."]}}